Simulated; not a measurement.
{"formula": "PdAl4Si", "space_group": "R-3m", "property": "relaxed structure and formation energy", "method": {"name": "r²SCAN", "program": "dft", "known_error": "On alloys and other crystals with few anions or none in our tests, it missed measured formation enthalpies by 0.05 eV per atom and volumes by 1.5% on average. Its competing phases and elements may have used any of our builds. Put on one zero, their energies agreed within 0.13 meV per atom in nine of ten, but about one magnetic run in fifty ended in another state."}, "notes": ["A learned potential took the relaxation's first steps, and DFT finished it. No distortion of lower symmetry was looked for, except any that an order of spins or orbitals brings, so the crystal may be unstable against one.", "The hull is built from a list of measured and predicted phases of these elements, in the same method. Most of those were relaxed by a learned potential and then loosely by DFT, which in a few left the potential's cell as it was.", "In our tests the cohesive energies of 22 transition metals missed by 0.4 eV per atom on average, and a compound carries its elements' errors in proportion.", "The states at the Fermi level are averaged over about 0.1 eV.", "A label such as Al1 counts that element's sites, in the structure's order.", "The formation energy is relative to fcc Pd (ferromagnetic in r²SCAN, unlike the real metal; the moments lower that metal by about 10 meV per Pd atom), fcc Al and diamond Si.", "The relaxed crystal is itself among the listed phases, one from the Materials Project."], "values": {"formation_energy_eV_per_atom": -0.308, "energy_above_hull_meV_per_atom": 28, "cohesive_energy_eV_per_atom": 4.16, "band_gap_eV": 0.0, "states_at_fermi_level_per_eV_per_atom": 0.3, "unenhanced_sommerfeld_coefficient_mJ_per_K2_per_mol_of_atoms": 0.7, "density_g_per_cm3": 3.84, "volume_Å3_per_atom": 17.47, "magnetic_order": "none", "dimensions_of_bonding": 3, "is_polar": false, "nearest_neighbours_Å": {"Pd–Al": 2.46, "Al–Si": 2.61}, "neighbours": {"Pd": "8 Al (2 at 2.46 and 6 at 2.55 Å) [cube]", "Al1": "1 Pd at 2.46 Å, 3 Si at 2.61 Å and 6 Al (3 at 2.99 and 3 at 3.07 Å)", "Al2": "3 Pd at 2.55 Å, 1 Si at 2.66 Å and 6 Al (3 at 2.85 and 3 at 2.99 Å)", "Si": "8 Al (6 at 2.61 and 2 at 2.66 Å) [cube]"}, "lowest_mixture_of_other_formulas": [{"formula": "Pd8Al21", "space_group": "I4_1/a", "share_of_atoms": 0.604, "formation_energy_eV_per_atom": -0.556, "structure_is_from": "the Materials Project"}, {"formula": "Al", "share_of_atoms": 0.229}, {"formula": "Si", "share_of_atoms": 0.167}], "energy_above_that_mixture_meV_per_atom": 28}, "structure": {"cell": {"a": 4.222, "c": 20.371}, "sites": [["Pd", "3a", 0, 0, 0], ["Al", "6c", 0, 0, 0.1209], ["Al", "6c", 0, 0, 0.3694], ["Si", "3b", 0, 0, 0.5]], "relaxed_in": "r²SCAN", "before_relaxation": {"source": "a calculated one from the Materials Project", "space_group": "R-3m", "cell": {"a": 4.245, "c": 20.68}, "sites": [["Pd", "3a", 0, 0, 0], ["Al", "6c", 0, 0, 0.1202], ["Al", "6c", 0, 0, 0.3704], ["Si", "3b", 0, 0, 0.5]]}}, "notes_on_the_results": {"notes": ["Another structure of this formula, one built by analogy with a form of PdGaAl₄, in space group I4_1/amd, lies 24 meV per atom below the crystal. That structure has a formation energy of −0.331 eV per atom and 17.4 Å³ per atom, and is listed with 12 atoms in its primitive cell. On its own mesh of k-points, that structure's gap is zero in r²SCAN.", "No moments survive from a start with parallel spins."]}, "run_times": {"relaxation_and_ground_state": ["The learned potential PET-MAD, first guess at the structure, which DFT may not use (6 atoms): 13 s on 4 vCPUs (AMD EPYC).", "r²SCAN single point, 4 runs (6 atoms): from 4 s (108 k-points, spin-polarised) to 9 s (864 k-points) on 4 vCPUs, summing to 21 s.", "r²SCAN relaxation (6 atoms, 392 k-points, 5 steps): 8 s on 4 vCPUs (Intel Xeon 6975P-C).", "r²SCAN relaxation (6 atoms, 864 k-points, 5 steps): 14 s on 16 vCPUs (AMD EPYC).", "r²SCAN single point with band energies (6 atoms, 500 k-points, bands at 213 k-points): 12 s on 4 vCPUs (AMD EPYC).", "Together these used 7.3 vCPU-minutes."]}}